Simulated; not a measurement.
{"formula": "Ag3Zn2In", "space_group": "Pmmn", "property": "Bader charges", "method": {"name": "r²SCAN, with Bader's analysis of the density", "program": "our DFT code", "known_error": "In our tests on over 100 crystals, our DFT code's and VASP's mean charges of an element differed by 0.01 e in the median, and by about 0.3 e at most, in perchlorates, where our DFT code's match a calculation with all the electrons."}, "notes": ["A Bader charge is not an oxidation state: in a salt it's usually smaller, and in an alloy it also counts how the atoms share the space.", "Our own script averages the atoms' charges, and gives any maximum of the density on a bond between two like atoms of a non-metal or metalloid to those atoms.", "Electrons between the atoms, as in an electride, count as an atom's unless the density has a maximum there."], "values": {"mean_charges_e": {"Ag": -0.2, "Zn": 0.16, "In": 0.27}, "mean_basin_volumes_Å3": {"Ag": 18.1, "Zn": 14.7, "In": 19.2}}, "structure": {"origin_choice": 2, "cell": {"a": 4.628, "b": 9.093, "c": 4.895}, "sites": [["Ag", "2a", 0.25, 0.25, 0.0599], ["Ag", "4e", 0.25, 0.5742, 0.1021], ["Zn", "4e", 0.25, 0.0776, 0.5893], ["In", "2b", 0.25, 0.75, 0.592]], "relaxed_in": "r²SCAN", "starting_structure": "a calculated one from the Alexandria database"}, "ground_state": {"method": "r²SCAN", "program": "our DFT code", "energy_above_hull_meV_per_atom": 44, "magnetic_order": "none"}, "run_times": {"this_property": ["Our DFT code, r²SCAN single point with Bader charges (12 atoms, 450 k-points): 15 s on 16 vCPUs (AMD EPYC)."]}}